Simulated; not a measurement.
{"step": "C2H5* + O* → CH3CH* + OH*", "face": "Ni(111)", "about": "Part of a network of reactions for the thermal atomic layer deposition of Ni on itself. The slab was cut from the crystal at rev-vdW-DF2's lattice (a = 3.497 Å), and is 6.1 Å thick, with its lowest 50% of atoms held. It's a magnet in rev-vdW-DF2, with up to 0.7 μB on an atom, and the learned potentials that proposed its structures take no spin. In rev-vdW-DF2's tests of this slab with Cl, CO and an adatom, a finer k-mesh than the energies' moved an energy of adsorption by up to 0.01 eV (0.8%), a wider cell (where the site was the same) by 0.007 eV (0.4%), and more held layers by 0.01 eV (0.6%), where the percentages are of those energies' mean size. r²SCAN+rVV10 makes the clean slab a stronger magnet than rev-vdW-DF2 does (0.81 μB an atom against 0.65), and can stand apart on it: counted from CH₄ and H₂, it puts a C atom 0.48 eV higher, against at most 0.13 on the pure metals without spin.", "method": "Plane-wave PAW DFT in our DFT code. rev-vdW-DF2 made the structures and vibrations, from starts that learned potentials proposed, and r²SCAN+rVV10, optB88-vdW and RPBE are single points on those structures. optB88-vdW is close kin to rev-vdW-DF2, so their agreement shows little, and RPBE has no dispersion, so it binds large fragments too weakly. A star marks what is adsorbed. Each fragment is alone in its cell on a clean face, where a film that grows is crowded and rough. Energies are electronic, with no zero-point energy unless they say so. The slab is Ni64, with its lowest 32 atoms held, in a cell of 0.85 nm² by 22.5 Å, with a dipole correction. Its k-mesh is 2×2 shifted for structures and 3×3 shifted for energies, which are extrapolated from a Gaussian smearing of 0.2 eV. Each energy had a search for lower electronic states. rev-vdW-DF2's also tested for a magnet, and the other methods have spin only where it found one. Wavenumbers are with the slab held still, so by the reduced mass the stretch of a bond to one of its atoms is too low, by up to about half where that atom is much the lighter. Reactants and products are each at their lowest found, and apart, from runs that aren't among those timed here. Atoms count as bonded within 1.22 times the sum of their covalent radii plus 0.1 Å, and hollows of different stacking aren't told apart.", "search": "The learned potential PET-MAD began 18 scans and 40 guesses with the bonds half made, and refined the lowest, which it also tried at 24 other places. Another learned potential climbed from 32 copies of the lowest tops. DFT tried 3 of the lowest paths, and a lower one may exist. Moves between sites and conformers are taken to be faster than the step. One calculator jumped between all these structures, which is the likely cause of any warning on its trajectory's energy.", "known_errors": ["Against 15 barriers of small molecules on Ru, Rh, Ir and NiAl, derived from measurements (three are those of functionals that match molecular beams, one of them RPBE), the mean absolute error was 0.41 eV (46% of the mean size) in rev-vdW-DF2, 0.50 (55%) in r²SCAN+rVV10, 0.35 (39%) in optB88-vdW and 0.16 (18%) in RPBE. On average rev-vdW-DF2 put the 7 from the gas 0.56 eV (77%) too low, the 5 splittings on the surface 0.29 eV (31%) too low and the 3 recombinations 0.28 eV (22%) too high. In rev-vdW-DF2, 29 differences between them of over 0.2 eV (0.87 on average) were 58% off, and 86% had the right sign. So rev-vdW-DF2 missed our pass mark (0.2 eV and 25%, with differences under 50% off and 85% right in sign). RPBE met it. Trends between faces are barely tested. No measured case had a halogen, a precursor or a large ligand, or was on Mo or a silicide.", "A random 162 steps were searched again on PET-MAD alone, about three times as hard and from another seed. In rev-vdW-DF2 its top was over 0.1 eV lower (about 14% of a typical barrier) in 24, and that much higher in 11. Only 10 of the lower ones were converged saddles that lead to the products, and those were at most 0.5 eV lower.", "As a test of the program alone, VASP made r²SCAN+rVV10 single points on the same structures for 1099 steps of smaller fragments without spin. Its barriers differed from our DFT code's by a mean 0.004 eV (0.6% of their mean size), and by at most 0.03."], "outcome": "The top is a saddle that was converged on DFT's forces, with a negative curvature along its mode. DFT relaxations from its two sides gave the structures before and after it. Those could stop at 0.05 eV/Å, so either may be a shelf and no true minimum.", "top_above_the_reactants_eV": {"rev-vdW-DF2": 1.18, "r²SCAN+rVV10": 1.16, "optB88-vdW": 1.23, "RPBE": 1.21, "range": "0.07 eV, 6% of their mean size (0.07 eV without RPBE)"}, "reaction_energy_eV": {"rev-vdW-DF2": -0.05, "r²SCAN+rVV10": -0.12, "optB88-vdW": -0.03, "RPBE": -0.01, "range": "0.11 eV, of values near zero (0.09 eV without RPBE)", "signs": "too near zero to tell"}, "rates": {"about": "By transition-state theory, at kT/h over the highest in free energy of the top and the two sides, with no tunnelling, diffusion or count of equivalent paths. Where two fragments meet, a constant is per site, and is to be multiplied by both coverages. The adsorbate's atoms vibrate harmonically on a rigid slab, with imaginary modes and those under 50 cm⁻¹ raised to that, which understates the entropy of what is loosely bound.", "°C": [200, 300, 400], "forward": {"rev-vdW-DF2_zero_point_change_to_the_top_eV": -0.15, "rev-vdW-DF2_prefactor_over_the_top_at_300_°C_per_s": "7.5e+12", "log10_rate_constant_per_s": {"rev-vdW-DF2": [1.8, 3.8, 5.2], "r²SCAN+rVV10": [1.9, 3.9, 5.3], "optB88-vdW": [1.2, 3.3, 4.8], "RPBE": [1.4, 3.5, 4.9], "range": [0.7, 0.6, 0.5], "range_without_RPBE": [0.7, 0.6, 0.5]}}, "backward": {"rev-vdW-DF2_zero_point_change_to_the_top_eV": -0.11, "rev-vdW-DF2_prefactor_over_the_top_at_300_°C_per_s": "6.5e+12", "log10_rate_constant_per_s": {"rev-vdW-DF2": [0.9, 3.0, 4.5], "r²SCAN+rVV10": [0.3, 2.5, 4.1], "optB88-vdW": [0.6, 2.7, 4.3], "RPBE": [1.0, 3.1, 4.5], "range": [0.7, 0.6, 0.4], "range_without_RPBE": [0.6, 0.5, 0.4]}}}, "in_rev-vdW-DF2": {"apart": {"C2H5*": "C to 3 Ni", "O*": "O to 3 Ni", "CH3CH*": "C to 3 Ni; H to 1 Ni", "OH*": "O to 3 Ni"}, "along_the_path": {"before": {"eV_against_the_top_on_the_structures_mesh": -1.18, "parting_C1–H2_Å": 1.14, "forming_H2–O8_Å": 3.62, "bonded": "C to 3 Ni; O to 3 Ni"}, "top": {"eV_against_the_top_on_the_structures_mesh": 0.0, "parting_C1–H2_Å": 1.44, "forming_H2–O8_Å": 1.3, "bonded": "C to 3 Ni; H to 1 Ni (×2); O to 3 Ni"}, "after": {"eV_against_the_top_on_the_structures_mesh": -0.88, "parting_C1–H2_Å": 2.84, "forming_H2–O8_Å": 0.98, "bonded": "C to 3 Ni; H to 1 Ni; O to 2 Ni"}}, "at_the_top": {"bonds_to_the_slab_Å": {"C1–Ni(s)": [1.99, 2.03, 2.12], "H2–Ni(s)": [1.72], "H3–Ni(s)": [1.77], "O8–Ni(s)": [1.87, 1.88, 2.11]}, "own_bonds_Å": {"C1–H3": 1.16, "C1–C4": 1.53, "C4–H5": 1.1, "C4–H6": 1.1, "C4–H7": 1.1}, "bader_charge_e": -0.98, "bader_charges_e": {"C1": -0.47, "H2": 0.34, "H3": -0.01, "C4": 0.04, "H5": 0.01, "H6": 0.02, "H7": 0.02, "O8": -0.93}, "work_function_eV": {"clean": 5.33, "with_it": 4.87}, "d_band_centre_of_the_bonded_atoms_when_clean_eV": -1.46, "moment_of_the_cell_μB": {"clean": 41.45, "with_it": 41.0}, "largest_move_of_a_slab_atom_Å": 0.13, "wavenumbers_cm-1": "1590i 98 142 155 209 275 335 397 407 487 664 962 963 975 1071 1326 1344 1413 1419 1444 2343 2910 2973 3007", "structure_Å": "C1 0.00 0.00 1.52; H2 0.77 1.21 1.65; H3 -0.93 0.64 1.77; C4 0.28 -0.80 2.79; H5 0.40 -0.12 3.65; H6 1.20 -1.40 2.70; H7 -0.55 -1.49 3.02; O8 1.16 2.40 1.32; Ni(s) -0.05 -1.36 0.07; Ni(s) -1.32 0.76 0.05; Ni(s) 1.25 0.69 0.08; Ni(s) -0.07 2.99 0.05; Ni(s) 2.48 2.94 0.10"}}, "run_times": ["a search for a fragment's poses with the learned potential PET-MAD (71 atoms): 224 s on 16 vCPUs (Intel Xeon).", "a search for a step's saddles with the learned potential PET-MAD (72 atoms): 1,755 s on 16 vCPUs (AMD EPYC).", "rev-vdW-DF2 search for a saddle and its ends in our DFT code, with the learned potential PET-MAD choosing the steps (72 atoms): 2,194 s on 16 vCPUs (Intel Xeon).", "rev-vdW-DF2 relaxation of a slab in our DFT code (64 atoms): 78 s on 16 vCPUs (AMD EPYC).", "rev-vdW-DF2 single point on a slab in our DFT code, with a search for lower electronic states, 3 runs (64 to 72 atoms): 145 to 626 s each on 16 vCPUs (AMD EPYC, Intel Xeon).", "r²SCAN+rVV10 single point on a slab in our DFT code, with a search for lower electronic states, 2 runs (64 to 72 atoms): 550 to 668 s each on 16 vCPUs (Intel Xeon).", "optB88-vdW single point on a slab in our DFT code, with a search for lower electronic states, 2 runs (64 to 72 atoms): 158 to 199 s each on 16 vCPUs (AMD EPYC).", "RPBE single point on a slab in our DFT code, with a search for lower electronic states, 2 runs (64 to 72 atoms): 142 to 316 s each on 16 vCPUs (AMD EPYC, Intel Xeon).", "searches for saddles and their ends with a learned potential, and not DFT (72 atoms): 22 s on one shared H100.", "rev-vdW-DF2 force constants of an adsorbate by finite differences in our DFT code, 2 runs (72 atoms): 440 to 1,488 s each on 16 vCPUs (AMD EPYC, Intel Xeon)."]}